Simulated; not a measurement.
{"formula": "WO3", "space_group": "P2_1/c", "property": "Raman spectrum", "method": {"name": "harmonic modes at Γ, from force constants, Born charges and Raman tensors by perturbation theory in r²SCAN, with Placzek's formula for a powder's areas at 532 nm and 300 K, off resonance", "program": "The DFT code, with our own scripts for the modes, their symmetries and their areas", "known_error": "In our tests on 40 insulators, half of 110 measured Raman lines were met within 1.4%, and nine in ten within 7%; the line of largest area was the one that is measured strongest in 8 of 10 crystals (whose spectra we took from memory), and no efficiency was set against a measured one."}, "notes": ["Strongest means of largest area. Widths aren't calculated, and a narrow line may stand taller.", "The values leave out spin–orbit coupling.", "The remaining notes are on the crystal's structure and ground state.", "The gap in r²SCAN is typically 20 to 30% too narrow, by our tests."], "caution": "Some of these results are doubtful; see the notes after them.", "values": {"lines_allowed_by_symmetry": 48, "strongest_line_cm-1": 797, "strongest_line_percent_of_area": 37, "strongest_line_efficiency_1e-9_per_cm_per_sr": 4500, "total_efficiency_1e-9_per_cm_per_sr": 12000, "lines": [{"frequency_cm-1": 36, "symmetry": "Ag", "area_percent_of_strongest": null, "kinetic_energy_and_motion": "W 89%"}, {"frequency_cm-1": 38, "symmetry": "Bg", "area_percent_of_strongest": null, "kinetic_energy_and_motion": "W 98%"}, {"frequency_cm-1": 59, "symmetry": "Ag", "area_percent_of_strongest": 35, "kinetic_energy_and_motion": "W 50%, O 50%"}, {"frequency_cm-1": 67, "symmetry": "Ag", "area_percent_of_strongest": 18, "kinetic_energy_and_motion": "O 57%, W 43%"}, {"frequency_cm-1": 75, "symmetry": "Ag", "area_percent_of_strongest": 8, "kinetic_energy_and_motion": "W 57%, O 43%"}, {"frequency_cm-1": 83, "symmetry": "Bg", "area_percent_of_strongest": "<1", "kinetic_energy_and_motion": "W 81%, O 19%"}, {"frequency_cm-1": 93, "symmetry": "Ag", "area_percent_of_strongest": 3, "kinetic_energy_and_motion": "O 55%, W 45%"}, {"frequency_cm-1": 109, "symmetry": "Bg", "area_percent_of_strongest": "<1", "kinetic_energy_and_motion": "O 96%"}, {"frequency_cm-1": 134, "symmetry": "Ag", "area_percent_of_strongest": 7, "kinetic_energy_and_motion": "W 76%, O 24%"}, {"frequency_cm-1": 170, "symmetry": "Bg", "area_percent_of_strongest": "<1", "kinetic_energy_and_motion": "W 68%, O 32%"}, {"frequency_cm-1": 171, "symmetry": "Ag", "area_percent_of_strongest": 2, "kinetic_energy_and_motion": "O 91%"}, {"frequency_cm-1": 176, "symmetry": "Bg", "area_percent_of_strongest": "<1", "kinetic_energy_and_motion": "O 57%, W 43%"}, {"frequency_cm-1": 191, "symmetry": "Ag", "area_percent_of_strongest": "<1", "kinetic_energy_and_motion": "W 77%, O 23%"}, {"frequency_cm-1": 195, "symmetry": "Bg", "area_percent_of_strongest": "<1", "kinetic_energy_and_motion": "W 66%, O 34%"}, {"frequency_cm-1": 212, "symmetry": "Bg", "area_percent_of_strongest": "<1", "kinetic_energy_and_motion": "W 54%, O 46%"}, {"frequency_cm-1": 222, "symmetry": "Ag", "area_percent_of_strongest": "<1", "kinetic_energy_and_motion": "W 57%, O 43%"}, {"frequency_cm-1": 238, "symmetry": "Bg", "area_percent_of_strongest": "<1", "kinetic_energy_and_motion": "O 66%, W 34%"}, {"frequency_cm-1": 270, "symmetry": "Bg", "area_percent_of_strongest": "<1", "kinetic_energy_and_motion": "O 83%, W 17%"}, {"frequency_cm-1": 271, "symmetry": "Ag", "area_percent_of_strongest": 5, "kinetic_energy_and_motion": "O 90%"}, {"frequency_cm-1": 274, "symmetry": "Ag", "area_percent_of_strongest": 13, "kinetic_energy_and_motion": "O 90%"}, {"frequency_cm-1": 296, "symmetry": "Bg", "area_percent_of_strongest": 1, "kinetic_energy_and_motion": "O 90%"}, {"frequency_cm-1": 309, "symmetry": "Bg", "area_percent_of_strongest": "<1", "kinetic_energy_and_motion": "O 99%"}, {"frequency_cm-1": 325, "symmetry": "Bg", "area_percent_of_strongest": 1, "kinetic_energy_and_motion": "O 89%"}, {"frequency_cm-1": 326, "symmetry": "Ag", "area_percent_of_strongest": 3, "kinetic_energy_and_motion": "O 95%"}, {"frequency_cm-1": 336, "symmetry": "Ag", "area_percent_of_strongest": 1, "kinetic_energy_and_motion": "O 94%"}, {"frequency_cm-1": 344, "symmetry": "Bg", "area_percent_of_strongest": "<1", "kinetic_energy_and_motion": "O 98%"}, {"frequency_cm-1": 353, "symmetry": "Bg", "area_percent_of_strongest": "<1", "kinetic_energy_and_motion": "O 84%, W 16%"}, {"frequency_cm-1": 354, "symmetry": "Ag", "area_percent_of_strongest": "<1", "kinetic_energy_and_motion": "O 96%"}, {"frequency_cm-1": 371, "symmetry": "Bg", "area_percent_of_strongest": "<1", "kinetic_energy_and_motion": "O 90%"}, {"frequency_cm-1": 378, "symmetry": "Bg", "area_percent_of_strongest": 1, "kinetic_energy_and_motion": "O 76%, W 24%"}, {"frequency_cm-1": 401, "symmetry": "Ag", "area_percent_of_strongest": 1, "kinetic_energy_and_motion": "O 60%, W 40%"}, {"frequency_cm-1": 423, "symmetry": "Ag", "area_percent_of_strongest": "<1", "kinetic_energy_and_motion": "O 99%"}, {"frequency_cm-1": 436, "symmetry": "Bg", "area_percent_of_strongest": "<1", "kinetic_energy_and_motion": "O 92%"}, {"frequency_cm-1": 442, "symmetry": "Ag", "area_percent_of_strongest": "<1", "kinetic_energy_and_motion": "O 100%"}, {"frequency_cm-1": 442, "symmetry": "Bg", "area_percent_of_strongest": "<1", "kinetic_energy_and_motion": "O 71%, W 29%"}, {"frequency_cm-1": 456, "symmetry": "Ag", "area_percent_of_strongest": "<1", "kinetic_energy_and_motion": "O 100%"}, {"frequency_cm-1": 546, "symmetry": "Ag", "area_percent_of_strongest": 5, "kinetic_energy_and_motion": "O 100%; stretches W–O"}, {"frequency_cm-1": 578, "symmetry": "Bg", "area_percent_of_strongest": "<1", "kinetic_energy_and_motion": "O 100%; stretches W–O"}, {"frequency_cm-1": 692, "symmetry": "Ag", "area_percent_of_strongest": 53, "kinetic_energy_and_motion": "O 96%; stretches W–O"}, {"frequency_cm-1": 711, "symmetry": "Ag", "area_percent_of_strongest": 4, "kinetic_energy_and_motion": "O 97%; stretches W–O"}, {"frequency_cm-1": 731, "symmetry": "Bg", "area_percent_of_strongest": "<1", "kinetic_energy_and_motion": "O 93%; stretches W–O"}, {"frequency_cm-1": 784, "symmetry": "Bg", "area_percent_of_strongest": "<1", "kinetic_energy_and_motion": "O 95%; stretches W–O"}, {"frequency_cm-1": 797, "symmetry": "Ag", "area_percent_of_strongest": 100, "kinetic_energy_and_motion": "O 96%; stretches W–O"}, {"frequency_cm-1": 812, "symmetry": "Ag", "area_percent_of_strongest": "<1", "kinetic_energy_and_motion": "O 93%; stretches W–O"}, {"frequency_cm-1": 867, "symmetry": "Bg", "area_percent_of_strongest": "<1", "kinetic_energy_and_motion": "O 90%; stretches W–O"}, {"frequency_cm-1": 1009, "symmetry": "Bg", "area_percent_of_strongest": "<1", "kinetic_energy_and_motion": "O 97%; stretches W–O"}, {"frequency_cm-1": 1044, "symmetry": "Ag", "area_percent_of_strongest": "<1", "kinetic_energy_and_motion": "O 98%; stretches W–O"}, {"frequency_cm-1": 1075, "symmetry": "Bg", "area_percent_of_strongest": "<1", "kinetic_energy_and_motion": "O 99%; stretches W–O"}], "optical_modes_by_where_symmetry_allows_them": {"Raman": "24Ag + 24Bg", "infrared": "23Au + 22Bu"}, "mean_electronic_permittivity": 5.32}, "measured": ["Measured: electronic permittivity 5 (300 K)."], "structure": {"cell": {"a": 7.341, "b": 7.554, "c": 10.603, "beta": 133.12}, "sites": [["W", "4e", 0.0331, 0.0301, 0.2807], ["W", "4e", 0.4688, 0.5255, 0.7168], ["O", "4e", 0.0229, 0.2406, 0.7353], ["O", "4e", 0.2134, 0.0106, 0.9951], ["O", "4e", 0.2238, 0.0355, 0.5055], ["O", "4e", 0.2787, 0.5339, 0.2787], ["O", "4e", 0.2801, 0.5336, 0.7807], ["O", "4e", 0.5026, 0.7405, 0.2206]], "relaxed_in": "r²SCAN", "starting_structure": "a measured one from the Crystallography Open Database"}, "ground_state": {"method": "r²SCAN", "program": "dft", "energy_above_hull_meV_per_atom": 0, "magnetic_order": "none"}, "notes_on_the_results": {"notes": ["Its lines under 50 cm⁻¹ aren't counted among the strongest, in the shares or in the efficiencies. They lie close to the laser's own line, and their areas go nearly as the inverse square of an unsure frequency. As calculated, and in percent of the strongest line above 50 cm⁻¹, those areas are 24 at 36 and under 1 at 38 cm⁻¹.", "With a least direct gap of only 2.04 eV in r²SCAN, the Raman strengths are rough, and in our test a gap of 1.2 eV gave ZnO the wrong strongest line. They grow fast as a gap narrows, so any error in the gap shows in them, and a laser of 2.33 eV that is near the real gap, or above it, gives other strengths, by resonance.", "A separate calculation of its harmonic spectrum, by frozen waves, found no imaginary mode at its own wavevectors."]}, "run_times": {"this_property": ["r²SCAN DFPT Γ-point phonons, permittivity and Born charges with their ground state (32 atoms, 36 k-points, 36-point k-mesh for the density and further k-points of its own for the field's response): 10 s on one H100 GPU.", "r²SCAN DFPT Γ-point phonons with their ground state (32 atoms, 128 k-points): 2.9 min on 16 vCPUs (AMD EPYC).", "r²SCAN DFPT Raman tensors and χ⁽²⁾ with their ground state (32 atoms, 3×3×3 k-mesh, 120-point k-mesh for the density and further k-points of its own for the field's response): 5.9 min on 16 vCPUs (AMD EPYC).", "Together these used 2.3 vCPU-hours and 10 s of an H100."]}}